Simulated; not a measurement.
{"formula": "TiCu3Ga", "space_group": "Cmcm", "property": "relaxed structure and formation energy", "method": {"name": "r²SCAN", "program": "dft", "known_error": "On alloys and other crystals with few anions or none in our tests, it missed measured formation enthalpies by 0.05 eV per atom and volumes by 1.5% on average. Its competing phases and elements may have used any of our builds. Put on one zero, their energies agreed within 0.13 meV per atom in nine of ten, but about one magnetic run in fifty ended in another state."}, "notes": ["A learned potential took the relaxation's first steps, and DFT finished it. No distortion of lower symmetry was looked for, except any that an order of spins or orbitals brings, so the crystal may be unstable against one.", "The hull is built from a list of measured and predicted phases of these elements, in the same method. Most of those were relaxed by a learned potential and then loosely by DFT, which in a few left the potential's cell as it was.", "In our tests the cohesive energies of 22 transition metals missed by 0.4 eV per atom on average, and a compound carries its elements' errors in proportion.", "The states at the Fermi level are averaged over about 0.1 eV.", "A label such as Cu1 counts that element's sites, in the structure's order.", "The formation energy is relative to ω-Ti (lower in r²SCAN than its usual form), fcc Cu and α-Ga.", "Our list of phases has no other structure of this formula, so none was compared."], "values": {"formation_energy_eV_per_atom": -0.187, "energy_above_hull_meV_per_atom": 41, "cohesive_energy_eV_per_atom": 4.03, "band_gap_eV": 0.0, "states_at_fermi_level_per_eV_per_atom": 0.38, "unenhanced_sommerfeld_coefficient_mJ_per_K2_per_mol_of_atoms": 0.89, "density_g_per_cm3": 7.91, "volume_Å3_per_atom": 12.94, "magnetic_order": "none", "dimensions_of_bonding": 3, "is_polar": false, "nearest_neighbours_Å": {"Cu–Cu": 2.47, "Cu–Ga": 2.57, "Ti–Cu": 2.57}, "neighbours": {"Ti": "9 Cu (2 at 2.57, 6 at 2.59 and 1 at 2.97 Å) and 4 Ga at 2.90 Å", "Cu1": "8 Cu (2 at 2.47, 2 at 2.48 and 4 at 2.90 Å), 2 Ti at 2.59 Å and 3 Ga (2 at 2.59 and 1 at 2.95 Å)", "Cu2": "4 Ga (2 at 2.57 and 2 at 2.61 Å), 4 Ti (2 at 2.57 and 2 at 2.59 Å) and 4 Cu at 2.90 Å", "Cu3": "8 Cu (2 at 2.47, 2 at 2.49 and 4 at 2.90 Å), 2 Ga at 2.57 Å and 3 Ti (2 at 2.59 and 1 at 2.97 Å)", "Ga": "9 Cu (8 at 2.57 to 2.61 and 1 at 2.95 Å) and 4 Ti at 2.90 Å"}, "lowest_mixture_of_other_formulas": [{"formula": "TiCuGa", "space_group": "P6_3/mmc", "share_of_atoms": 0.6, "formation_energy_eV_per_atom": -0.379, "structure_is_by_analogy": true}, {"formula": "Cu", "share_of_atoms": 0.4}], "energy_above_that_mixture_meV_per_atom": 41}, "structure": {"cell": {"a": 4.093, "b": 15.337, "c": 4.122}, "sites": [["Ti", "4c", 0, 0.1483, 0.25], ["Cu", "4c", 0, 0.545, 0.25], ["Cu", "4c", 0, 0.7514, 0.25], ["Cu", "4c", 0, 0.9545, 0.25], ["Ga", "4c", 0, 0.3527, 0.25]], "relaxed_in": "r²SCAN", "before_relaxation": {"source": "a calculated one from the Alexandria database", "space_group": "Cmcm", "cell": {"a": 4.112, "b": 15.701, "c": 4.148}, "sites": [["Ti", "4c", 0, 0.1484, 0.25], ["Cu", "4c", 0, 0.5459, 0.25], ["Cu", "4c", 0, 0.7511, 0.25], ["Cu", "4c", 0, 0.9543, 0.25], ["Ga", "4c", 0, 0.3526, 0.25]]}}, "notes_on_the_results": {"notes": ["The relaxed crystal is itself among the listed phases, one from Alexandria.", "No lower state came from starting with parallel or opposed spins."]}, "run_times": {"relaxation_and_ground_state": ["The learned potential PET-MAD, first guess at the structure, which DFT may not use (10 atoms): 14 s on 4 vCPUs (AMD EPYC).", "r²SCAN single point, 8 runs (10 atoms): from 10 s (288 k-points, light settings) to 33 s (672 k-points) on 4 vCPUs, summing to 2.8 min.", "r²SCAN single point, 4 runs (20 atoms, spin-polarised, light settings): from 13 s (140 k-points) to 27 s (144 k-points) on 16 vCPUs (AMD EPYC), summing to 85 s.", "r²SCAN relaxation (10 atoms, 320 k-points, 6 steps): 14 s on 16 vCPUs (AMD EPYC).", "r²SCAN single point with band energies (10 atoms, 384 k-points, bands at 302 k-points): 11 s on 16 vCPUs (AMD EPYC).", "Together these used 41 vCPU-minutes."]}}